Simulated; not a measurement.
{"formula": "Sr3AsN", "space_group": "C2/m", "property": "refractive index and optical absorption", "method": {"name": "r²SCAN+rVV10 by independent particles, moved to HSE06's gap, without excitons, local fields, phonons or spin–orbit coupling", "program": "dft", "known_error": "In our tests on 54 crystals with direct gaps over 1.2 eV, it missed the refractive index measured below the gap by 3% on average, while Abbe numbers were about a quarter too high, and absorption near the edge was often only half the measured."}, "caution": "Some of these results are doubtful; see the notes after them.", "values": {"refractive_index_at_long_wavelengths": 2.81, "electronic_permittivity": 7.88, "refractive_index_at_589_nm": 3.27, "refractive_index_at_589_nm_by_polarisation": {"at 39° from a": 3.03, "along b": 3.21, "at 31° from c": 3.57}, "birefringence_at_long_wavelengths": 0.425, "birefringence_at_589_nm": 0.542, "abbe_number": null, "onset_of_direct_absorption_at_1_per_μm_eV": 1.26, "onset_above_band_gap_eV": 0.33, "onset_of_direct_absorption_at_10_per_μm_eV": 2.26, "direct_absorption_at_589_nm_per_μm": 6.7, "efficiency_of_an_ideal_solar_cell_0.5_μm_thick_by_direct_absorption_percent": 24.2}, "structure": {"cell": {"a": 12.061, "b": 6.931, "c": 6.308, "beta": 97.14}, "sites": [["Sr", "4i", 0.1613, 0, 0.307], ["Sr", "8j", 0.0802, 0.2403, 0.7799], ["As", "4i", 0.3341, 0, 0.7576], ["N", "2a", 0, 0, 0], ["N", "2c", 0, 0, 0.5]], "relaxed_in": "r²SCAN+rVV10", "starting_structure": "a calculated one from the Alexandria database"}, "ground_state": {"method": "r²SCAN+rVV10", "program": "dft", "energy_above_hull_meV_per_atom": 55, "magnetic_order": "none"}, "notes_on_the_results": {"notes": ["Every transition is moved up by 0.27 eV, which makes the least direct gap 0.94 eV, as in HSE06. That is also its band gap.", "The transition across r²SCAN+rVV10's least direct gap, at Γ, is allowed: its Kane energy 2|p|²/m is 1.04 eV, as a mean over polarisations.", "Direct absorption that is under 1 per μm, but can still matter in a thick piece, begins at the least direct gap of 0.94 eV.", "Some polarisation reaches 1 per μm at 0.98 eV, and at 2.04 eV all of them do, a spread of 1.06 eV. The first polarisation lies at 4° from c and the last at 42° from a, 59° apart.", "Up to 8 eV, the mean ε₂, smoothed by 0.1 eV, has a peak of 12 at 3.7 eV.", "Light of 589 nm lies above the direct gap, so the index there is the real part of a complex one, which we haven't tested and which can change fast with the wavelength. The mean index rises by 0.3134 from 656 to 486 nm, for an Abbe number of 7.3, which doesn't count, since the crystal absorbs at or near those wavelengths.", "Sunlight (AM1.5G) offers 51.5 mA/cm² above the band gap of 0.94 eV, of which a film 500 nm thick on a mirror, with no reflection at its front, absorbs 40.8. With only the radiative loss of a perfect absorber with that gap, a film's efficiency would be 24.2%.", "The onsets share the error of HSE06's gap. In our tests on 27 semiconductors to which it gave under 1 eV, HSE06 missed the measured gap by 0.2 eV on average.", "The remaining notes are on the crystal's structure and ground state.", "The crystal's relaxation began in space group P-1 with 10 atoms in the primitive cell, and ended within 0.03 Å of the higher symmetry of space group C2/m.", "The crystal lies 55 meV per atom above another structure of this formula, one built by analogy with a form of Ca₃AsN, in space group Pnma.", "At its size, the gap in r²SCAN+rVV10 is typically 20 to 40% too narrow, by our tests, and can be under half the real one."]}, "run_times": {"this_property": ["HSE06 single point (10 atoms, 64 k-points): 26 s on 16 vCPUs (Intel Xeon).", "r²SCAN+rVV10 single point with independent-particle optics (10 atoms, 140 k-points, 128 bands, k·p interpolation between the k-points): 47 s on 16 vCPUs (Intel Xeon).", "r²SCAN+rVV10 single point with independent-particle optics (10 atoms, 140 k-points, 1 k-point for the optics, 46 empty bands): 33 s on 16 vCPUs (Intel Xeon).", "Together these used 28 vCPU-minutes."]}}